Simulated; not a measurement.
{"material": "amorphous Si₇₆Al₂₄ oxynitride with 16% N", "nominal_atomic_percent": {"Al": 8.76, "N": 10.16, "O": 53.35, "Si": 27.73}, "how_its_cells_were_made": "The learned potential PET-MAD-S 1.6 cooled 6 melts of about 100 atoms (starting temperature 4100 to 4400 K) at 89 to 97 K/ps, with its pressure corrected to DFT's, to 45% of their starting temperature, and then to 300 K in a few ps. VASP, in r²SCAN+rVV10 without spin, then relaxed each glass's atoms and volume at 0 K. Springs kept the hot anions from pairing. So fast a quench leaves more disorder than a real glass has, and the composition may really crystallise or unmix.", "cell": "Number 6 of 6. One cell's values scatter about the glass's.", "atoms_in_the_cell": {"Al": 10, "N": 10, "O": 54, "Si": 27}, "structure": {"method": "A learned potential's quench, last relaxed in r²SCAN+rVV10 by our DFT code.", "cubic_cell_side_angstrom": 10.7, "positions_angstrom": {"Al": [[6.75, 8.49, 8.88], [1.59, 1.63, 5.73], [6.26, 0.55, 4.89], [6.08, 9.19, 3.14], [1.48, 6.0, 2.46], [2.0, 9.67, 8.1], [3.28, 4.11, 6.73], [5.28, 5.39, 8.11], [0.79, 2.5, 0.56], [2.41, 6.59, 8.46]], "N": [[4.08, 3.72, 5.14], [10.09, 3.98, 7.47], [2.51, 3.04, 0.14], [1.63, 5.01, 8.97], [6.15, 9.86, 9.93], [5.11, 7.65, 3.36], [0.26, 9.76, 8.8], [7.24, 8.49, 7.01], [6.94, 3.67, 5.54], [1.92, 2.95, 7.03]], "O": [[8.9, 8.23, 4.47], [2.12, 4.68, 3.45], [2.76, 6.83, 4.92], [2.42, 0.09, 2.45], [4.68, 8.19, 5.94], [3.9, 5.4, 10.35], [3.62, 5.73, 7.47], [6.19, 5.98, 6.42], [9.13, 1.61, 2.47], [7.8, 7.47, 9.72], [6.96, 5.81, 3.82], [2.03, 7.96, 7.28], [8.96, 9.86, 10.68], [6.09, 6.02, 1.26], [7.09, 9.33, 1.8], [2.43, 7.65, 9.81], [9.66, 6.65, 7.99], [9.02, 5.21, 10.07], [0.63, 8.44, 5.15], [7.87, 1.22, 4.97], [0.24, 3.29, 2.01], [0.45, 0.84, 0.93], [3.87, 9.18, 0.6], [10.67, 9.62, 2.92], [1.16, 0.17, 6.81], [8.74, 5.73, 5.77], [5.05, 0.01, 3.54], [6.35, 4.88, 9.68], [6.85, 2.58, 3.06], [9.18, 3.51, 4.11], [6.91, 9.61, 4.72], [8.04, 2.98, 9.05], [10.28, 7.57, 10.36], [0.12, 2.75, 9.46], [0.09, 6.89, 3.1], [9.36, 9.89, 6.39], [2.99, 1.06, 4.92], [4.3, 0.97, 0.35], [3.48, 10.18, 8.89], [0.46, 1.85, 4.38], [3.66, 2.57, 2.58], [5.46, 7.25, 8.35], [2.54, 7.38, 1.95], [1.11, 9.23, 0.65], [7.89, 3.54, 0.91], [5.44, 1.46, 6.07], [5.18, 3.39, 0.68], [7.24, 1.04, 0.78], [3.09, 9.25, 4.29], [4.57, 4.99, 2.86], [9.52, 1.26, 7.74], [5.01, 3.7, 7.5], [1.38, 5.4, 0.84], [0.69, 5.96, 6.22]], "Si": [[5.87, 7.58, 6.77], [0.96, 10.39, 1.9], [9.93, 5.54, 6.84], [7.27, 5.29, 5.31], [10.41, 8.26, 3.82], [2.58, 8.2, 0.6], [8.17, 9.05, 5.69], [3.91, 7.9, 4.52], [9.18, 6.73, 9.54], [9.48, 2.71, 8.39], [3.53, 3.93, 3.55], [1.51, 7.31, 5.84], [7.77, 2.16, 1.77], [10.39, 9.18, 10.26], [5.4, 3.05, 6.0], [3.87, 2.42, 0.95], [7.83, 4.15, 10.14], [2.33, 4.7, 10.5], [3.37, 0.05, 3.78], [0.98, 3.7, 8.18], [10.25, 2.57, 3.27], [5.3, 4.95, 0.34], [7.81, 2.71, 4.43], [5.68, 6.14, 2.86], [4.46, 10.26, 10.21], [10.34, 10.59, 7.45], [7.37, 10.15, 0.44]]}}, "density": {"method": "The volume that VASP's r²SCAN+rVV10 gave after the learned potential's quench.", "known_error": "It was 4% from the measured density (root mean square) in 45 oxide glasses and dense films.", "g_per_cm3": 2.75}, "thermal_conductivity": {"method": "Calculated by the harmonic theory of Allen and Feldman, in r²SCAN+rVV10 without spin, by our plane-wave PAW DFT code. That relaxed the cell's atoms again at its volume, to 0.003 eV/Å, and found its force constants by perturbation theory, at 500 eV and Γ. They were interpolated to 4×4×4 wavevectors, with the long-ranged forces of the Born charges. A mode's diffusivity sums its couplings to the others by the heat flux, and we gave that sum's delta function a Gaussian's standard deviation of 1.6 meV, which is four spacings of the lower half of the modes. The modes have Bose–Einstein statistics, and the structure is frozen at every temperature. Anharmonicity, the long free paths of sound waves, any electrons' heat and a film's interfaces are left out.", "known_error": "It usually reads low, and it failed its check on films. For about 55 bulk oxide glasses at room temperature, it gave a median 0.8 of the measured value, and 0.65 to 1.1 for eight in ten. About a quarter of those were measured as diffusivities, which we multiplied by our own heat capacities. For 19 oxide and nitride films the median was 0.8 too, but that range was 0.5 to 1.6, and it predicted the changes between one laboratory's films no better than assuming none. In–Zn and In–Ga–Zn oxides read 0.45 to 0.75, and no oxide of Hf or Zr could be checked. Other temperatures are nearly unchecked, and the cold values can be much lower still, as Si₃N₄'s was at 100 K.", "at_300_k_w_per_m_k": 1.08, "along_x_y_and_z_at_300_k_w_per_m_k": [1.11, 1.07, 1.07], "by_temperature_w_per_m_k": {"100 K": 0.465, "150 K": 0.694, "200 K": 0.863, "250 K": 0.989, "300 K": 1.08, "400 K": 1.21, "500 K": 1.29, "600 K": 1.34}}, "dielectric_response": {"method": "Perturbation theory in r²SCAN+rVV10 by our DFT code, on a shifted 2×2×2 mesh, with the ions' part from the harmonic modes at Γ. One soft mode can dominate that part in a cell.", "known_error": "These weren't themselves checked against measurements. In 356 oxide cells both constants were a median 2% above those of a method in VASP, whose static constant erred by about 25% against measured oxides. That one was 1.6 to 1.8 times too high for five of nine films with much La or Zr, and only 0.4 to 0.6 of the four highest measured constants, those of Nb₂O₅, SrTa₂O₆, LaLuO₃ and a bismuth borate.", "electronic_dielectric_constant": 2.69, "static_dielectric_constant": 6.0, "mean_born_charges_e": {"Al": 2.75, "N": -2.05, "O": -1.75, "Si": 3.24}}, "run_times": ["r²SCAN+rVV10 relaxation, perturbation theory with a field and Allen–Feldman sums in our DFT code (101 atoms): 357 s on 16 vCPUs (AMD EPYC)."]}